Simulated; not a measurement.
{"property": "core-level binding energies and their shifts (XPS)", "surface": "TiN(111), with a full layer of NH in the places of the next N", "species": "HfBr4 (hafnium tetrabromide), adsorbed whole. Its Hf is bonded to 3 N of the surface, in a hollow with no atom of the next layer beneath it. It accepts 6 hydrogen bonds.", "structure_from": "r²SCAN+rVV10 in our DFT code relaxed it, after a search with a learned potential. It's the lowest structure found in which the adsorbate stays whole, and its reactions, which may lead lower, weren't searched for. In that functional it lies at -1.68 eV from the clean slab and the free adsorbate.", "series": ["Core levels after adsorption of compounds of Hf on TiN(111), with a full layer of NH in the places of the next N, changing the ligands", "Core levels after adsorption of the compounds MBr4 on TiN(111), with a full layer of NH in the places of the next N, changing the central atom M", "Core levels after adsorption of HfBr4 on TiN(111), changing how the surface is ended"], "slab": "The slab was cut from the bulk crystal, with 7 atomic layers, of which 4 are Ti. The lowest 3 are held at the bulk's places. A held layer of O covers its back. Here its cell has 48 Ti, 48 N, 12 H, 12 O, Hf and 4 Br in all, on 0.93 nm², which makes 1.08 of the added species per nm². The full, ordered layer is an idealised ending.", "definition": "A binding energy is the energy that takes one electron out of that atom's core shell, with the other electrons relaxed and the nuclei held, as in the main line of an X-ray photoelectron spectrum (XPS). It counts from the Fermi level. For a shift from a gas, the clean face's work function is added. A shift is this line less the other, so that a positive one is a higher binding energy. Its initial-state part is the change in the depth of the shell's Kohn–Sham level without a hole, and its final-state part is the rest, which is negative where the hole is better screened. Satellites, multiplets and vibrations are left out.", "method": "Plane-wave PAW DFT in VASP 6.6.1, in r²SCAN, RPBE and PBEsol, all on that one structure, with a cutoff of 450 eV, real-space projectors, Gaussian smearing of 0.15 eV, a shifted 3×3 mesh, and the Coulomb kernel cut off across the vacuum. The PAW files are Ti_sv, N_GW, H, O, Hf_sv_GW and Br_GW. Each energy is the difference of two self-consistent total energies, with and without the hole (ΔSCF). The hole is spherical and has no spin, and the rest of the core is frozen. The runs have no spin. The electron goes to the Fermi level. Our own classical correction, for a charge and its mirror image with the calculated dipole, takes out the repulsion of the hole's periodic images. Charges are Bader's, from critic2, and count the hole's own. They're only a rough guide to a shift, since a hole makes its atom's basin swell, and the border between two atoms of one element moves easily. So a species' gain of Bader electrons overstates what the hole draws from the slab, most of all where its atom is bonded to the surface. A bond here is a distance within about 0.4 Å of the sum of two covalent radii.", "scale": "The calculation gives only differences, so each functional is made to match one measured line of each element, which no shift depends on: Hf 4f7/2 at 14.2 eV from the Fermi level in hafnium (as given by the X-Ray Data Booklet); Br 3d5/2 at 77.36 eV in HBr gas (as given by Beach, 1985); N 1s at 405.52 eV in NH3 gas (as given by Jana and Herbert, 2023); Ti 2p3/2 at 453.8 eV from the Fermi level in titanium (as given by the X-Ray Data Booklet).", "known_errors": "Our lab check was on faces of metals, clean and with atoms or small molecules. r²SCAN missed 19 measured shifts of the substrate's own top atoms by 0.07 eV on average, or 20% of their mean size (RPBE by 0.06 eV and PBEsol by 0.06 eV), and by 0.1 at most, and had the right sign in 15 of the 15 of 0.2 eV or more. It missed 34 binding energies by 0.20 eV on average, or 0.05% (RPBE by 0.26 eV and PBEsol by 0.27 eV), and by 0.7 at most. In a change of those from one species or surface to another it missed by 0.29 eV, or 23% of the changes' mean size. That met our own marks. It had no case like this one, with such a species on this sort of substrate, so these values' errors may be larger. A transition metal's own line in a compound is less sure: r²SCAN missed 6 measured shifts of Ti, Cr, Fe and Co between gases by 0.45 eV on average, or 18% (HSE06 by 0.30 eV). The scale of Hf and Ti is set in a metallic crystal, and carries over to other materials less well. On such scales r²SCAN's binding energies of gases were off from measurements by -0.1 to +0.1 eV for Sn, -1.2 to -0.3 eV for Ti, -1.1 to -0.3 eV for Cr, +0.3 to +0.4 eV for Fe and +0.2 to +0.9 eV for Co (at most 0.3%), and no other element was tested. A distance between such a line and another element's has that error too, and shifts between like compounds should be surer. On the molecules by which we chose the PAW files, r²SCAN's shifts differed on average from those of all-electron PySCF, whose whole core relaxes, by 0.04 eV for Hf (2%; 3 molecules; 0.25 eV in the final-state part alone), 0.08 eV for Br (3%; 4 molecules; 0.01 eV in the final-state part alone), 0.04 eV for N (1%; 8 molecules; 0.02 eV in the final-state part alone) and 0.09 eV for Ti (3%; 3 molecules; 0.10 eV in the final-state part alone). In tests on Al, Cu or Ru, a line moved by 0.02 eV on average and 0.07 at most with the holes twice as far apart, at the same coverage (6 holes, in PBEsol); by 0.01 eV on average and 0.02 at most with a finer k-mesh (6 holes, in PBEsol); by 0.04 eV on average and 0.14 at most with a cutoff of 600 eV and exact projectors (6 holes, in r²SCAN). At the top of a tall species the holes' distance moved one by 0.11 eV. No thicker slab of a metal was tested. No shift of a surface species from a free molecule was checked against measurements, and such a one also has the error of the face's vacuum level. The lines are for this coverage, and include the field of the species in the other cells. In three PBEsol tests outside metals, a quarter of the coverage moved a line by 0.14 to 0.37 eV, or 14 to 27% of the species' change to the vacuum level. A line also depends on its structure: bonds 0.02 Å shorter moved one molecule's Hf 4f by 0.22 eV.", "substrate": {"about": "Its own lines are of a hole in a supercell of 128 atoms of the bulk crystal, at the slab's calculated lattice. The scales' crystals have lattices of their own, so even a pure metal's line can differ a little from the one that sets its scale.", "binding_energy_eV": {"Ti 2p3/2": {"r²SCAN": 454.73, "RPBE": 454.75, "PBEsol": 454.76}, "N 1s": {"r²SCAN": 397.22, "RPBE": 397.22, "PBEsol": 397.43}}, "clean_face's_work_function_eV": {"r²SCAN": 2.43, "RPBE": 2.39, "PBEsol": 2.54}, "work_function_with_the_species_in_r²SCAN_eV": 5.9}, "lines": [{"line": "Hf 4f7/2", "atom": "Hf1", "which_is": "Hf in HfBr4, bonded to 4 Br, and to 3 N of the surface", "atoms_like_it_with_itself": 1, "bond_lengths_ang": {"Br": [2.64, 2.68, 2.68, 2.72], "surface N": [2.26, 2.37, 2.41]}, "height_over_the_clean_face's_outermost_heavy_atom_ang": 1.8, "binding_energy_eV": {"r²SCAN": 16.66, "RPBE": 16.37, "PBEsol": 16.27}, "shifts": [{"from": "free HfBr4's Hf bonded to 4 Br", "eV": {"r²SCAN": -4.78, "RPBE": -4.72, "PBEsol": -4.68}, "initial-state_part_in_r²SCAN_eV": -2.71, "final-state_part_in_r²SCAN_eV": -2.07}], "in_r²SCAN": {"bader_charge_without_and_with_the_hole_e": [2.33, 2.16], "species'_gain_of_bader_electrons_with_the_hole": 0.85, "correction_for_the_hole's_images_already_included_eV": -0.02}}, {"line": "Br 3d5/2", "atom": "Br2", "which_is": "Br in HfBr4, bonded to Hf", "atoms_like_it_with_itself": 4, "bond_lengths_ang": {"Hf": [2.64]}, "hydrogen_bonds": ["accepted from N, 2.21 Å from the H"], "height_over_the_clean_face's_outermost_heavy_atom_ang": 2.9, "binding_energy_eV": {"r²SCAN": 68.22, "RPBE": 68.24, "PBEsol": 68.27}, "shifts": [{"from": "free HfBr4's Br bonded to Hf", "eV": {"r²SCAN": -5.53, "RPBE": -5.46, "PBEsol": -5.37}, "initial-state_part_in_r²SCAN_eV": -3.82, "final-state_part_in_r²SCAN_eV": -1.71}], "in_r²SCAN": {"bader_charge_without_and_with_the_hole_e": [-0.61, 0.05], "species'_gain_of_bader_electrons_with_the_hole": 0.45, "range_of_the_like_atoms'_initial-state_shifts_from_this_one_eV": [-0.04, 0.06], "correction_for_the_hole's_images_already_included_eV": -0.12}}, {"line": "N 1s", "atom": "N3", "which_is": "surface N bonded to H and 3 Ti, and to Hf of the species", "atoms_like_it_with_itself": 3, "bond_lengths_ang": {"H": [1.03], "Ti": [2.05, 2.07, 2.17], "species Hf": [2.37]}, "hydrogen_bonds": ["donated to Br, 2.37 Å from the H"], "height_over_the_clean_face's_outermost_heavy_atom_ang": 0.1, "binding_energy_eV": {"r²SCAN": 396.81, "RPBE": 396.77, "PBEsol": 396.94}, "shifts": [{"from": "the substrate's own line", "eV": {"r²SCAN": -0.41, "RPBE": -0.45, "PBEsol": -0.49}, "initial-state_part_in_r²SCAN_eV": -0.86, "final-state_part_in_r²SCAN_eV": 0.45}], "in_r²SCAN": {"bader_charge_without_and_with_the_hole_e": [-1.6, -1.42], "correction_for_the_hole's_images_already_included_eV": -0.01}}], "agreement_of_the_functionals": {"shifts_whose_sign_they_agree_on": 3, "shifts_whose_sign_they_disagree_on": 0, "their_mean_span": "0.11 eV, or 3% of the shifts' mean size"}, "clean_face's_top_atoms'_binding_energies_in_r²SCAN_eV": ["N bonded to H and 3 Ti, 0.0 Å deep: 396.56", "N bonded to 6 Ti, 2.3 Å deep: 397.12"], "structure": {"about": "In Å, with z along the outward normal. The atoms with lines are numbered, and the rest of the species and the slab's nearest atoms follow.", "cell_ang": [[10.347, 0.0, 0.0], [-5.174, 8.961, 0.0], [0.0, 0.0, 23.0]], "atoms": ["Hf1 0.00 0.00 0.00", "Br2 -1.25 -2.03 1.15", "N3 0.72 -1.53 -1.66", "Br 1.28 2.07 1.22", "Br 2.11 -1.23 1.11", "Br -2.04 1.33 1.11", "H 1.08 -2.06 -0.85", "Ti -0.97 -1.61 -2.82", "Ti 1.65 -0.11 -2.84", "H 1.08 1.92 -0.90", "Ti 1.63 -3.10 -2.85", "H -1.78 -3.01 -0.76", "N 0.73 1.32 -1.68", "H -1.85 2.77 -0.75", "N -1.74 -0.11 -1.66", "H -2.36 -0.06 -0.84", "H 3.29 -0.19 -0.74", "H 3.31 -3.05 -0.73", "N -0.10 -0.11 -4.04", "H 3.26 2.86 -0.74", "H -4.35 1.37 -0.73", "N 2.49 -1.60 -4.06", "N -0.10 -3.10 -4.06", "N 3.36 -0.11 -1.76", "H 0.80 4.29 -0.74", "N -1.83 -3.11 -1.78", "N 3.34 -3.08 -1.75", "N 0.76 -4.57 -1.75", "H 0.77 -4.59 -0.73", "N -1.82 2.89 -1.77"]}, "run_times": ["the ground state of a slab in VASP, in PBEsol and then RPBE and then r²SCAN (125 atoms): 5,760 s on 16 vCPUs (AMD EPYC).", "a core hole of a slab in VASP, in PBEsol and then RPBE and then r²SCAN, 3 runs (125 atoms): 2,806 to 4,262 s each on 16 vCPUs (AMD EPYC, Intel Xeon)."]}